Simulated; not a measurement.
{"formula": "PrH2", "space_group": "Fm-3m", "property": "relaxed structure and ground state", "method": {"name": "PBE+D3", "program": "our DFT code", "in_general": "The crystal is relaxed with density functional theory in our DFT code, a plane-wave PAW code, using PBE+D3, with spin. That is PBE, a GGA functional, with the D3(BJ) correction for dispersion forces. DFT starts from a learned potential's guess (PET-MAD or PET-OMat) where that lies near the starting structure, and from the starting structure too where the guess goes far. A few collinear magnetic orders are tried wherever a moment survives, and the relaxation keeps the starting symmetry unless such an order lowers it. All this is at 0 K, for perfectly ordered crystals, without zero-point energy, spin–orbit coupling or a Hubbard U.", "caveats": ["Holding 4f in the core can leave false steps in formation energy against La and Lu, which keep it in the valence. We haven't measured them in PBE+D3. A frozen 4f shell overstates the lanthanides' contraction. In our r²SCAN tests against measured cells, insulators' volumes were typically 2% too large with Pr or Nd and 1 to 2% too small with Dy to Tm, against 0.5% too large with Y, La or Lu.", "Our PAW files hold the 4f electrons of Pr in the core, as those of a trivalent ion, so its 4f moments and levels are left out unless a method treats that shell by name."]}, "notes": ["Pr is calculated as trivalent, with its 4f electrons held in the core, so their moment and levels are left out. Its PAW file is pslibrary's, regenerated by Quantum ESPRESSO 7.5's atomic code with an added f projector that was set by agreement with VASP.", "Holding 4f in the core can leave false steps in formation energy against La and Lu, which keep it in the valence. We haven't measured them in PBE+D3. A frozen 4f shell overstates the lanthanides' contraction. In our r²SCAN tests against measured cells, insulators' volumes were typically 2% too large with Pr or Nd and 1 to 2% too small with Dy to Tm, against 0.5% too large with Y, La or Lu."], "structure": {"cell": {"a": 5.508}, "sites": [["Pr", "4a", 0, 0, 0], ["H", "8c", 0.25, 0.25, 0.25]], "relaxed_in": "PBE+D3", "starting_structure": "a measured one, of the deuterated compound, from the Crystallography Open Database", "before_relaxation": {"space_group": "Fm-3m", "cell": {"a": 5.491}, "sites": [["Pr", "4a", 0, 0, 0], ["H", "8c", 0.25, 0.25, 0.25]]}}, "values": {"volume_Å3_per_atom": 13.93, "density_g_per_cm3": 5.68, "formation_energy_eV_per_atom": -0.656, "band_gap_eV": 0.0, "magnetic_order_without_4f_moments": "none"}, "measured": ["Measured at an unlisted temperature: a = 5.491 Å (Arons and Cable, Solid State Communications 55, 835, 1985; COD 1537670). That crystal had deuterium in place of hydrogen. The relaxed volume is 0.9% larger."], "notes_on_the_results": {"notes": ["Relaxed PrH₂: space group Fm-3m, 3 atoms in the primitive cell, 13.93 Å³ per atom, 5.68 g/cm³", "Neighbours: Pr has 8 H at 2.39 Å and 12 Pr at 3.89 Å [PrH₈ cube]. H has 4 Pr at 2.39 Å.", "Formation energy: −0.656 eV per atom, from double hcp Pr (space group P6_3/mmc) and H₂ molecules.", "Magnetism: no moments. No lower state came from starting with parallel spins. Pr's 4f moment is left out, since its 4f electrons are held in the core.", "Band gap (PBE+D3): none, so it is a metal. The density of states at the Fermi level, averaged over about 0.1 eV, is 0.27 per eV per atom."]}, "run_times": {"this_calculation": ["Our DFT code, PBE+D3 single point, 4 runs (3 atoms): from 1 s (9×9×9 k-mesh, light settings) to 3 s (9×9×9 k-mesh, spin-polarised, light settings) on 4 vCPUs, summing to 8 s.", "Our DFT code, PBE+D3 relaxation, 2 runs (3 atoms, 4 steps): 6 s (1,024 k-points) and 6 s (17×17×17 k-mesh) on 4 vCPUs.", "Our DFT code, PBE+D3 single point with band energies (3 atoms, 1,024 k-points, bands at 177 k-points): 3 s on 4 vCPUs (Intel Xeon).", "s-dftd3, D3 dispersion energies at several volumes (3 atoms): 1 s on 4 vCPUs (Intel Xeon).", "Together these used 96 vCPU-seconds."]}}